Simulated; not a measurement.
{"formula": "Tl2Pu2TiS6", "space_group": "C2/m", "property": "effective masses", "method": {"name": "r²SCAN+rVV10 without spin–orbit coupling or phonons, as the bare bands' conductivity masses, averaged over each edge's carriers at 300 K", "program": "The DFT code and BoltzTraP2 26.3.1", "known_error": "We have no test on magnets or on f bands, whose masses depend strongly on the functional."}, "notes": ["A carrier's mass is the harmonic mean over directions.", "The distance to the next band is the least at one k-point, among the states within 0.1 eV of the edge.", "A density-of-states mass is that of one band with both spins which would hold as many carriers.", "The moments are held in their order, which a real crystal may have lost at 300 K. Another order, even of nearly the same energy, can halve or double a heavy mass.", "In reality an actinide's 5f bands are much changed by spin–orbit coupling and by correlation, which are left out, so the figures for any edge that is made of them are only a rough guide.", "Coordinates of k are in the reciprocal axes of the conventional cell.", "The remaining notes are on the crystal's structure and ground state.", "A partly filled 5f shell has several states in r²SCAN, and a calculation can end in one that is up to 0.1 eV per atom above the lowest, with another gap and another ranking of the magnetic orders.", "r²SCAN puts the filled 5f levels of plutonium too high and the empty ones too low, so the real gap may be much wider than r²SCAN's.", "The ground state's two gaps alone don't show whether spin–orbit coupling has inverted the bands.", "r²SCAN+rVV10 can choose the wrong magnetic order, or give one to a crystal that really has none."], "caution": "Some of these results are doubtful; see the notes after them.", "structure": {"cell": {"a": 6.824, "b": 11.583, "c": 7.678, "beta": 107.53}, "sites": [["Tl", "4g", 0, 0.1719, 0], ["Pu", "4h", 0, 0.3331, 0.5], ["Ti", "2c", 0, 0, 0.5], ["S", "4i", 0.231, 0, 0.3045], ["S", "8j", 0.219, 0.1505, 0.6937]], "relaxed_in": "r²SCAN+rVV10", "starting_structure": "a calculated one from the Alexandria database"}, "values": {"electron_mass_mₑ": 1.6, "electron_masses_by_direction_mₑ": {"along b": 0.77, "at 5° from a": 2.0, "at 5° from the normal to the ab plane": 21}, "electron_density_of_states_mass_mₑ": 1.5, "effective_density_of_conduction_states_at_300_K_per_cm3": 4.5e+19, "conduction_bottom_at": "zone-boundary point k = (0, 1, 0)", "distance_to_the_next_conduction_band_of_its_spin_eV": 0.12, "distance_to_the_conduction_bottom_of_the_other_spin_eV": 0.38, "hole_mass_mₑ": 0.77, "hole_masses_by_direction_mₑ": {"along a": 0.32, "along b": 1.3, "normal to the ab plane": 34}, "hole_density_of_states_mass_mₑ": 1.0, "effective_density_of_valence_states_at_300_K_per_cm3": 2.6e+19, "valence_top_at": "zone-boundary point k = (0, 0, 0.5)", "distance_to_the_next_valence_band_of_its_spin_eV": 0.15, "distance_to_the_valence_top_of_the_other_spin_eV": 0.87}, "ground_state": {"method": "r²SCAN+rVV10", "program": "dft", "energy_above_hull_meV_per_atom": 53, "magnetic_order": "ferromagnetic", "kind_of_order_is_decided_in_this_method": false}, "notes_on_the_results": {"notes": ["The gap of these bands, 0.15 eV, is well under HSE06's, 1.16, so their edges may be other states than the real ones, or have other shapes.", "The remaining notes are on the crystal's structure and ground state.", "The ground state's moments on plutonium are the spins alone, without the orbital moments that spin–orbit coupling brings. The real moments on plutonium, and their order, may be quite different, or they may vanish.", "The magnetic order is undecided, since the lowest states are too close to rank with confidence."]}, "run_times": {"this_property": ["r²SCAN+rVV10 single point with band energies, 6 runs (11 atoms, 192 k-points, spin-polarised): from 81 s (bands at 320 k-points) to 3.2 min (bands at 301 k-points) on 16 vCPUs (Intel Xeon), summing to 13 min.", "BoltzTraP2, band interpolation and Boltzmann transport (11 atoms, 10 bands, 671 irreducible k-points): 30 s on 4 vCPUs (AMD EPYC).", "Together these used 3.4 vCPU-hours."]}}